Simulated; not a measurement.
{"property": "XPS core-level shifts at a defect", "host": "α-Al₂O₃", "formula": "Al2O3", "space_group": "R-3c", "defect": "F on a site of O", "symbol": "F_O(+1)", "charge": 1, "series": ["Core-level shifts of the host's atoms around a guest on a site of O in α-Al₂O₃"], "method": "Every value is calculated by DFT, and not measured, in the plane-wave PAW program VASP 6.6.1. The cell has 190 sites, on a lattice from r²SCAN in our DFT code, with one mean-value k-point, a cutoff of 410 eV and the PAW files Al_GW, F and O. The start is the lowest state of this charge in an earlier search of many sites, shapes and spins, in r²SCAN and HSE06. Its relaxation is in the meta-GGA r²SCAN, as a closed shell. That state's bonds, charges and core levels are used to choose at most three atoms, within 5.5 Å of the defect. On that structure, r²SCAN, the screened hybrid HSE06 and the GGA PBEsol give each one's binding energy as the difference of two total energies (ΔSCF), without and with a whole core hole. Its electron leaves the cell, the valence electrons relax, and the atoms and the other core electrons are held. The hole has no spin, and there is no spin–orbit coupling. Such an energy holds a constant of the PAW file, so only its shift is given, from a reference in the same supercell. Our own code aligns each cell with the perfect one by its far atoms' core levels, and takes out the potential of a charged defect's images, as Kumagai and Oba's point charges (Phys. Rev. B 89, 195205) in the crystal's calculated static permittivity. Bader charges are from critic2, with the smooth valence density summed in the whole density's basins, so they can differ from all-electron ones. The warm-ups start from neutral atoms' density, which in a charged cell draws a harmless warning from VASP's mixer (BRMIX).", "definitions": "A positive shift is to a higher binding energy. It's that between two peaks of one sample, with one Fermi level, in the limit of few defects. A defect that moves the Fermi level also moves all the peaks together, which isn't counted. A charged defect's own potential is counted, with no screening by free carriers or by a nearby defect of the other sign. The initial-state part is from the Kohn–Sham core level in the ground state, and the screening part is the rest, which is negative where the electrons screen the hole better than at the reference. The final state is the one that an SCF with a closed shell reached, and there are no satellites, widths or intensities. Few atoms lie beside a dilute defect, so a shift doesn't show that its peak could be seen. A small v is a vacancy.", "lab_check": "This method missed its lab check, whose mark was a mean miss of 25%. On 36 shifts of a host's atom with one or two known bonds changed, r²SCAN's mean miss was 0.63 eV, or 56% of the measured shifts' mean size (59% in HSE06 and 52% in PBEsol). Of the 34 that were measured at 0.3 eV or more, it gave 33 the right sign and 1 almost no shift, but it gave the smaller shift of Si–H in silicon the wrong sign. All are lines of O, C, Si, Ge or As, so no metal's line was checked, and none was measured at a lone defect in a bulk crystal. They are of the same bond at a surface, at an interface or in a film, where its strain, screening and charge differ. Our shift was too large in 13 of the 14 where our defect was charged (mostly O–H), and too small in 15 of the 22 where it was neutral. On 6 shifts between two forms of a guest, mostly in heavily doped or implanted samples, r²SCAN's mean miss was 2.55 eV (89%), with every sign right. Most of that miss is from two shifts in SiO₂ between forms of opposite charge, which it made about 2.5 times too large.", "known_error": "In our tests in r²SCAN, a cell about twice as large moved 35 shifts at 16 charged defects by a mean 0.02 eV (1.5% of their mean size) and at most 0.08, and 12 shifts at 6 neutral ones by a mean 0.04 eV (6%) and at most 0.15, at a deep defect in silicon. A cutoff of 600 eV with harder PAW files for the light elements moved 20 shifts by a mean 0.01 eV (0.7%). Like atoms' core levels in the perfect cells differ by up to 0.04 eV, and mostly by under 0.01, so a shift of under 0.1 eV means little. Searching 61 defects again, with three times the random moves, found a lower state at 7 of their 183 stable charges (4%).", "notes": ["F's own line isn't given, as this defect is the reference for F's other forms in this crystal.", "In our tests on a few gas molecules, the frozen core of this PAW file for Al put two Al 2p shifts a mean 0.15 eV (12%) off all-electron ΔSCF's in PySCF."], "lines": [{"line": "Al 2p", "atom": "Al3", "which": "the Al whose bonds the defect changes most, or one of several such, which is on or near a site of its own, 1.9 Å from the nearest part of the defect", "neighbours_in_r²SCAN": "5 O at 1.83 to 1.95 Å and 1 F at 1.94 Å", "Bader_charge_in_r²SCAN_e": 2.51, "against": "the line of Al in the perfect crystal", "shift_eV": {"r²SCAN": 0.79, "HSE06": 0.79, "PBEsol": 0.76}, "agreement_between_methods": "The three methods agree on the sign. They span 0.03 eV, or 4% of their mean size.", "parts_in_r²SCAN_eV": {"initial_state": 0.75, "screening": 0.04}, "alignment_and_images_included_in_r²SCAN_eV": 0.34, "reference_sites_in_r²SCAN": [{"neighbours": "6 O at 1.86 to 1.97 Å", "Bader_charge_e": 2.51}]}, {"line": "O 1s", "atom": "O6", "which": "of the O at and around the defect, the one with the largest initial-state shift, which is on or near a site of its own, 2.6 Å from the nearest part of the defect", "neighbours_in_r²SCAN": "4 Al at 1.87 to 1.96 Å", "Bader_charge_in_r²SCAN_e": -1.67, "against": "the line of O in the perfect crystal", "shift_eV": {"r²SCAN": 0.63, "HSE06": 0.63, "PBEsol": 0.6}, "agreement_between_methods": "The three methods agree on the sign. They span 0.03 eV, or 5% of their mean size.", "parts_in_r²SCAN_eV": {"initial_state": 0.68, "screening": -0.05}, "alignment_and_images_included_in_r²SCAN_eV": 0.33, "reference_sites_in_r²SCAN": [{"neighbours": "4 Al at 1.86 to 1.97 Å", "Bader_charge_e": -1.67}]}], "structure_in_r²SCAN": {"shape": "One F lies on a 4-fold site of O, with 4 Al at 1.94 to 2.18 Å.", "largest_force_eV_per_Å": 0.02, "triplet_above_the_closed_shell_at_this_structure_and_k_point_eV": 7.46, "nearest_and_most_shifted_atoms": {"columns": "atom, x, y and z (Å from the defect's middle), Bader charge (e), and initial-state shift (eV; Al 2p and O 1s) from its own site in the perfect crystal, or for one of the defect's own atoms from its reference", "rows": ["F1 0.000 0.000 0.000 -0.94 –", "Al2 0.835 -1.484 -0.925 +2.51 +0.75", "Al3 -1.703 -0.018 0.927 +2.51 +0.75", "Al4 0.844 1.446 -1.401 +2.51 +0.71", "Al5 0.831 1.454 1.402 +2.51 +0.71", "O6 0.073 2.577 0.008 -1.67 +0.68", "O7 2.197 1.351 -0.008 -1.67 +0.67", "O8 1.506 -0.112 -2.139 -1.67 +0.61", "O9 -0.849 1.247 2.140 -1.67 +0.61", "O10 -0.652 -1.383 -2.156 -1.67 +0.49", "O11 -0.872 -1.256 2.158 -1.67 +0.48", "O12 -0.835 1.458 -2.137 -1.67 +0.51", "O13 1.681 0.005 2.139 -1.67 +0.50", "O14 -0.123 -2.748 -0.006 -1.67 +0.42", "O15 -2.320 -1.480 0.007 -1.67 +0.43", "O16 -2.500 1.355 0.010 -1.67 +0.44"]}, "primitive_cell_Å": ["-4.7596 0.0000 0.0000", "2.3798 -4.1219 0.0000", "-2.3798 1.3740 4.3321"], "supercell_matrix": [[-2, -3, -1], [0, 2, -1], [3, 0, -1]], "nearest_image_Å": 12.7}, "run_times": ["r²SCAN relaxation in VASP, with core levels and a triplet's single point (190 atoms): 535 s on 16 vCPUs (AMD EPYC).", "r²SCAN relaxation of the perfect cell in VASP, with core levels and Bader charges (190 atoms): 284 s on 16 vCPUs (AMD EPYC).", "r²SCAN single point in VASP, and its Bader charges in critic2, 2 runs (190 atoms): 226 s each on 16 vCPUs (AMD EPYC).", "r²SCAN single points without a core hole and with each, in VASP, from a semilocal warm-up, 3 runs (190 atoms): 305 to 474 s each on 16 vCPUs (AMD EPYC).", "HSE06 single point without a core hole, in VASP, from a semilocal warm-up, 2 runs (190 atoms): 828 to 979 s each on 16 vCPUs (AMD EPYC, Intel Xeon).", "HSE06 single point with a core hole, in VASP, from a semilocal warm-up, 4 runs (190 atoms): 839 to 1,332 s each on 16 vCPUs (AMD EPYC, Intel Xeon).", "PBEsol single points without a core hole and with each, in VASP, from a semilocal warm-up, 3 runs (190 atoms): 177 to 334 s each on 16 vCPUs (AMD EPYC).", "PBEsol single point without a core hole, in VASP, from a semilocal warm-up (190 atoms): 63 s on 16 vCPUs (Intel Xeon)."]}